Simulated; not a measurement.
{"film": "amorphous In–Ga–Zn oxide (In:Ga:Zn = 1:1:4)", "defect": "two H in an oxygen vacancy", "series": "Pairs of H in oxygen vacancies in amorphous In–Ga–Zn oxide (In:Ga:Zn = 1:1:4), from site to site", "method": "Plane-wave PAW DFT in our DFT code, at the one k-point (¼, ¼, ¼) and at the film's own fixed lattice. r²SCAN found the structures, with the middle of a smooth cutoff at 330 eV in the searches and then at 540 eV. HSE06, DD-PBE0 and HISS are single points at those structures, at 510 eV. DD-PBE0 has 1/ε∞ = 0.272 of exact exchange, by the film's calculated ε∞, and HISS is a double range-separated hybrid. An even number of electrons was relaxed without spin, and then tested for a lower magnetic state in r²SCAN, but in the hybrids only at saddles with a narrow gap. \"HSE06, relaxed\" is no single point, but has each structure converged again in HSE06. At each charge DFT relaxed starting structures about the site, and for a full shell that stayed there a learned potential proposed more. The lowest form at the site was taken, which needn't be the lowest in the cell. Where hops were searched, it then settled, step by step, into any lower minimum that it reaches with its electrons kept, either over less than 0.2 eV or, if that minimum is no hop away, by a way no higher than its lowest hop. Values are for the settled form unless they say otherwise. At charge 0 only forms with both H on metals were searched, and others may lie lower. At +2, which was searched less widely, the pair is H₂, or one H on metal with a hydroxyl near it. A formation energy has the Fermi level at the conduction edge, counts O from ½O₂ and H from ½H₂ at rest, and has Kumagai and Oba's correction for a charge's images. A level (q/q′) is the Fermi level at which those charges tie. Levels are counted from the same method's conduction edge in the perfect cell, with its atoms at rest, so a negative one is in the gap and a positive one in the band. That edge is at Γ, from a 2×2×2 mesh. Electrons that spread over more than a quarter of the atoms are the band's, and give no value. Atoms' shares and charges, lengths and harmonic wavenumbers are r²SCAN's. A free energy adds the ideal gas and three modes for each atom that comes or goes, and no other change in the film's vibrations or edges. To see whether the glass itself had relaxed, each full shell's form was undone, with any missing O put back in the best of up to 25 holes. A form one hop away wasn't, and may include such a gain. It's the end of one of the lowest few hops, and others may end lower. In, Ga and Zn count as bonded to O within 2.65, 2.35 and 2.5 Å, and to H within 2.45, 2.2 and 2.25. A bond to O is broken or made if it passes that by 0.15 Å on both sides. Coordinates are in Å from the O, the vacant site, the H or the middle of two H.", "film's_making": "The film is modelled by 6 cubic, periodic and stoichiometric cells of 156 atoms, with no surface and no hydrogen of their own. A learned potential cooled each from a melt, at 10 K/ps from 1,900 to 700 K, at no pressure. 2 more of this film's cells were dropped for beginning to crystallise. r²SCAN relaxed the cells to zero pressure, though a cube keeps a shear stress of about 1 GPa, and aged them: it put a vacancy (neutral, and +2) or a proton at each O, or a hydride beside each metal atom, relaxed, undid that and relaxed again, and kept any form that was over 0.04 eV lower with no O–O or metal–metal bond. A wider search can still find lower ones. A sputtered or ALD film isn't made so, and its structure may differ.", "known_errors": "At 34 sites r²SCAN's search was repeated with twice the effort and another seed. Of their 60 forms, 49 kept their energy within 0.05 eV. Seven came out lower, by up to 0.4 eV (about 30% of r²SCAN's gap), and four higher, by up to 0.75. Forms in five compositions were relaxed again in cells eight times as large, in r²SCAN at the lower cutoff and with no new search. Some bare vacancies then gave their electrons to the band, and fell by 0.4 to 1.5 eV (30% of r²SCAN's gap or more), so the small cell can hold forms that a film wouldn't. They were all three neutral ones whose filled level lay within 0.3 eV of the conduction edge, three of 13 from there to 0.7, and seven of nine at +1 within 0.6, but none of 13 deeper forms. With electrons kept at the defect, 39 levels moved by 0.05 eV (root mean square; 4% of that gap), and 81 formation energies by 0.06, but 20 others, in which more than five atoms move over 0.5 Å, by 0.18 (15%). At the same structures, 16 r²SCAN levels differed in VASP by 0.04 eV, and 40 formation energies by 0.07 (root mean squares; 3 and 5% of the gap). From each method's conduction edge, 29 levels lay on average 0.57 eV higher in r²SCAN than in the RPA with G₀W₀'s edge, and 0.40 higher in HSE06 (19 and 14% of G₀W₀'s gap). DD-PBE0's and HISS's differed from the RPA's by 2 and 5% of it (root mean squares), though their gaps are 17% wider.", "lab_check": "We found no measured thermodynamic level or formation energy of this defect in an amorphous film, so those and their trends with composition are unchecked. HSE06's gap of amorphous InGaZnO₄ is 21% under measured ones, and DD-PBE0's and HISS's are 8 to 9% over.", "cell": {"atoms": "In12 Ga12 Zn48 O84", "side_Å": 12.49, "film's_density_g/cm³": 5.7}, "site": "cell 1, site 83 (Ga2Zn), an O that was chosen at random, apart from its cell's others", "that_O_in_the_perfect_film": {"its_metals_(and_how_many_O_each_has)": "Ga at 1.85 Å (4 O), Ga at 1.85 Å (4 O), Zn at 1.92 Å (4 O)", "Bader_charge_e": -1.32, "electron's_potential_energy_over_the_mean_at_O_eV": -0.11}, "cell's_gap_eV": {"r²SCAN": 1.2, "HSE06": 2.38, "DD-PBE0": 3.29, "HISS": 3.28, "HSE06, relaxed": 2.43}, "calculated_static_permittivity_in_the_correction": 12.2, "charges": [{"charge": "+2", "starting_structures": "31, of which 2 went to another place or bonding", "hydrogen_is": "one H on metal and a hydroxyl", "hydrogen": [{"nearest_O_Å": 2.755, "its_metals": "Ga at 1.77 Å (3 O), Ga at 1.91 Å (3 O), Zn at 1.98 Å (4 O)", "other_H_Å": 3.688, "Bader_charge_e": -0.5}, {"nearest_O_Å": 0.974, "next_O_Å": 1.87, "between_those_O_Å": 2.79, "nearest_O's_metals": "Zn at 2.01 Å (4 O), In at 2.19 Å (6 O), Zn at 2.28 Å (5 O)", "other_H_Å": 3.688, "Bader_charge_e": 0.59}], "from_the_chosen_site_Å": 1.82, "film's_change": {"furthest_move": "Zn by 0.68 Å", "move_over_0.5_Å": "1 Zn and 1 O", "bonds_broken": "1 Zn–O", "bonds_made": "1 In–O and 2 Zn–O"}, "H's_wavenumbers_cm⁻¹": [3527, 1223, 982, 922, 797, 742], "formation_energy_eV": {"r²SCAN": 2.9, "HSE06": 3.22, "DD-PBE0": 4.01, "HISS": 4.18, "HSE06, relaxed": 3.27}, "of_which_the_images'_correction_in_r²SCAN_eV": 0.44, "to_add_for_a_free_energy_eV": {"for its H, against 0.05 bar of H₂": {"100 °C": 0.74}, "note": "Those two gases can't be in equilibrium together. In H₂, water sets a far lower potential for O, which wasn't calculated."}}, {"charge": "+1", "starting_structures": "2, of which 1 trapped their charge elsewhere in the film and 1 gave electrons to the conduction band", "no_form": "r²SCAN found none here, and the hybrids weren't tried."}, {"charge": "0", "starting_structures": "39", "hydrogen_is": "two H on metals", "hydrogen": [{"nearest_O_Å": 2.524, "its_metals": "Ga at 1.61 Å (3 O), Zn at 2.04 Å (4 O), Zn at 2.21 Å (4 O)", "other_H_Å": 2.582, "Bader_charge_e": -0.46}, {"nearest_O_Å": 2.706, "its_metals": "Ga at 1.61 Å (3 O), Zn at 1.79 Å (4 O)", "other_H_Å": 2.582, "Bader_charge_e": -0.46}], "from_the_chosen_site_Å": 0.94, "film's_change": {"furthest_move": "O by 1.54 Å", "move_over_0.5_Å": "6 O and 2 Ga", "bonds_broken": "1 In–O and 5 Zn–O", "bonds_made": "2 Ga–O and 4 Zn–O"}, "atoms_within_3.5_Å_xyz": "H -0.82 -0.31 0.95; H 0.82 0.31 -0.95; Zn -0.39 -1.02 -0.91; Ga -0.14 1.07 1.44; O -2.05 0.36 -1.15; O 1.01 -2.10 0.49; O -0.34 2.44 0.25; O 1.46 0.53 2.21; Ga 1.85 1.27 -1.72; Ga 2.16 -1.07 1.51; O -1.94 -2.28 -0.43; Zn -2.91 -0.77 0.42; Ga -1.88 2.31 -0.93; O 0.21 -1.80 -2.63; O -1.37 1.59 2.75; O 3.45 -0.26 0.44", "H's_wavenumbers_cm⁻¹": [1828, 1718, 808, 765, 720, 636], "formation_energy_eV": {"r²SCAN": 3.88, "HSE06": 3.83, "DD-PBE0": 3.87, "HISS": 4.19, "HSE06, relaxed": 3.8}, "to_add_for_a_free_energy_eV": {"note": "Those two gases can't be in equilibrium together. In H₂, water sets a far lower potential for O, which wasn't calculated."}}], "level_(+2/0)_from_the_conduction_edge_eV": {"r²SCAN": 0.49, "HSE06": 0.3, "DD-PBE0": -0.07, "HISS": 0.01, "HSE06, relaxed": 0.27}, "stable_charge_at_the_conduction_edge,_before_any_hop": {"r²SCAN": "+2", "HSE06": "+2", "DD-PBE0": "0", "HISS": "+2", "HSE06, relaxed": "+2"}, "those_methods_agree_on_it": false, "formation_energy_of_this_site's_vacancy_with_no_H,_before_any_settling_elsewhere,_by_charge_eV": {"+2": {"r²SCAN": 4.06, "HSE06": 4.38, "DD-PBE0": 5.23, "HISS": 5.64, "HSE06, relaxed": 4.42}, "0": {"r²SCAN": 4.15, "HSE06": 4.1, "DD-PBE0": 4.18, "HISS": 4.76, "HSE06, relaxed": 4.09}}, "energy_of_filling_it_from_H₂,_for_each_H,_with_electrons_at_the_conduction_edge_eV": {"from charge 0 to 0": {"r²SCAN": -0.13, "HSE06": -0.13, "DD-PBE0": -0.16, "HISS": -0.29, "HSE06, relaxed": -0.14}, "from charge +2 to 0": {"r²SCAN": -0.09, "HSE06": -0.28, "DD-PBE0": -0.68, "HISS": -0.72, "HSE06, relaxed": -0.31}}, "notes": ["At charge 0, the film doesn't go back once the defect is undone, but in r²SCAN stays 0.08 eV over where it began."], "note_on_the_runs": "A run of rough relaxations has up to four, with the time of all and the steps of the longest.", "run_times": ["rough r²SCAN relaxations of a search, in our DFT code, 29 runs (156 to 157 atoms): 56 to 658 s each on 8 vCPUs (AMD EPYC).", "relaxations with a learned potential, and not DFT, 2 runs (157 atoms): 5 s each on one shared H100.", "r²SCAN relaxation and single point, in our DFT code, 3 runs (156 to 157 atoms): 208 to 258 s each on 8 vCPUs (AMD EPYC).", "single points in HSE06, DD-PBE0, HISS, with the search for lower states, in our DFT code, 3 runs (156 to 157 atoms): 35 to 61 s each on one H200.", "HSE06 relaxation and single point, in our DFT code, 3 runs (156 to 157 atoms): 19 to 34 s each on one H200.", "r²SCAN force constants by finite differences, in our DFT code, 3 runs (156 to 157 atoms): 240 to 756 s each on 8 vCPUs (AMD EPYC, Intel Xeon).", "the molecule O₂ in each method, in our DFT code (2 atoms): 50 s on one H200.", "the molecule H₂ in each method, in our DFT code (2 atoms): 51 s on one H200.", "rough r²SCAN relaxations of a search, in our DFT code (156 atoms): 11 s on one H200.", "r²SCAN relaxation and single point, in our DFT code (156 atoms): 15 s on one H200.", "single points in r²SCAN, HSE06, DD-PBE0, HISS, with the search for lower states, in our DFT code (156 atoms): 98 s on one H200.", "single points in HSE06, with the search for lower states, in our DFT code (156 atoms): 32 s on one H200."]}